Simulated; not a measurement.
{"formula": "GeSi2As3", "space_group": "C2/m", "property": "Seebeck coefficient against doping and temperature", "of": {"carriers": "electrons"}, "method": {"name": "Boltzmann equation at a constant relaxation time, on HSE06's bands with spin–orbit coupling, as our own script fitted them to its levels and r²SCAN's", "program": "The DFT code and BoltzTraP2 26.3.1", "known_error": "In our tests on 16 doped crystals with gaps under 1 eV in r²SCAN, it missed 66 measured coefficients by 20 μV/K in the median, and nine in ten by under 70. Our checks add no k-points between the lines that a note describes, so a value can occasionally be off by several times what they show, above all where many bands cross near an edge, as in a supercell."}, "notes": ["Each mass is that of one parabolic band with as many electrons and the same conductivity or Seebeck coefficient.", "The values without an axis are for grains of all orientations side by side. In so low a symmetry the axes are the conductivity's principal ones, which are found anew at each doping and temperature.", "While one sign of carrier conducts, the coefficient depends on how the relaxation time changes with energy, and not on its length. The second set of values has scattering in proportion to the density of states, which in doped crystals missed measurements by more, nearly always falling short, and sometimes had the wrong sign.", "Doping only moves the Fermi level in the static crystal's bands, which is crude at 10²¹ per cm³. Phonon drag and polarons are left out, and whether the crystal can be so doped or so heated isn't calculated."], "caution": "Some of these results are doubtful; see the notes after them.", "structure": {"cell": {"a": 16.132, "b": 3.707, "c": 9.63, "beta": 105.05}, "sites": [["Ge", "4i", 0.0682, 0, 0.0923], ["Si", "4i", 0.262, 0, 0.7066], ["Si", "4i", 0.3683, 0, 0.582], ["As", "4i", 0.0388, 0, 0.3325], ["As", "4i", 0.3344, 0, 0.3269], ["As", "4i", 0.3426, 0, 0.9507]], "relaxed_in": "r²SCAN+rVV10", "starting_structure": "a calculated one from the Open Quantum Materials Database"}, "values": {"net_doping_per_cm3": [1e+18, 1e+19, 1e+20, 1e+21], "seebeck_coefficient_microvolt_per_K": {"300 K": [-476, -282, -114, -35], "600 K": [-573, -376, -190, -71], "900 K": [-632, -438, -248, -107]}, "seebeck_coefficient_with_scattering_by_density_of_states_microvolt_per_K": {"300 K": [-423, -231, -73, 1], "600 K": [-511, -314, -130, -11], "900 K": [-560, -366, -175, -34]}, "seebeck_coefficient_by_axis_microvolt_per_K": {"best conducting": {"300 K": [-475, -280, -111, -23], "600 K": [-566, -368, -181, -90], "900 K": [-618, -421, -228, -131]}, "second": {"300 K": [-474, -280, -113, -46], "600 K": [-577, -380, -197, -46], "900 K": [-648, -454, -265, -72]}, "third": {"300 K": [-494, -299, -127, -42], "600 K": [-595, -398, -210, -85], "900 K": [-643, -464, -273, -129]}}, "conductivity_over_relaxation_time_1e18_per_ohm_m_s": {"300 K": [0.074, 0.73, 7.1, 50], "600 K": [0.068, 0.68, 6.5, 47], "900 K": [0.061, 0.6, 5.8, 45]}, "conductivity_over_relaxation_time_by_axis_1e18_per_ohm_m_s": {"best conducting": {"300 K": [0.12, 1.2, 11, 66], "600 K": [0.11, 1.1, 10, 62], "900 K": [0.091, 0.9, 8.6, 61]}, "second": {"300 K": [0.081, 0.81, 7.6, 62], "600 K": [0.074, 0.74, 7.1, 60], "900 K": [0.07, 0.69, 6.8, 54]}, "third": {"300 K": [0.02, 0.2, 2.2, 21], "600 K": [0.021, 0.21, 2.2, 20], "900 K": [0.022, 0.21, 2.1, 20]}}, "undoped_seebeck_coefficient_microvolt_per_K": {"600 K": -195, "900 K": -124}, "undoped_seebeck_coefficient_with_scattering_by_density_of_states_microvolt_per_K": {"600 K": -352, "900 K": -85}, "undoped_seebeck_coefficient_by_axis_microvolt_per_K": {"best conducting": {"600 K": 11, "900 K": 139}, "second": {"600 K": -303, "900 K": -209}, "third": {"600 K": -397, "900 K": -446}}, "undoped_conductivity_over_relaxation_time_1e18_per_ohm_m_s": {"600 K": 6.2e-05, "900 K": 0.0056}, "undoped_conductivity_over_relaxation_time_by_axis_1e18_per_ohm_m_s": {"best conducting": {"600 K": 7.8e-05, "900 K": 0.0069}, "second": {"600 K": 6.4e-05, "900 K": 0.006}, "third": {"600 K": 4.5e-05, "900 K": 0.004}}, "undoped_carriers_of_each_sign_per_cm3": {"600 K": 530000000000000.0, "900 K": 5.2e+16}, "fermi_level_above_the_conduction_band_bottom_eV": {"300 K": [-0.08, -0.01, 0.08, 0.32], "600 K": [-0.21, -0.09, 0.05, 0.3], "900 K": [-0.38, -0.2, 0.0, 0.28]}, "conductivity_mass_in_electron_masses": {"300 K": [0.38, 0.38, 0.4, 0.57], "600 K": [0.42, 0.42, 0.43, 0.59], "900 K": [0.47, 0.47, 0.48, 0.62]}, "seebeck_mass_in_electron_masses": {"300 K": [0.88, 0.88, 0.91, 1.2], "600 K": [0.93, 0.93, 0.95, 1.2], "900 K": [1.0, 1.0, 1.0, 1.3]}, "highest_power_factor_over_relaxation_time_1e10_W_per_m_K2_s": {"300 K": 9.2, "600 K": 26, "900 K": 52}, "doping_at_that_power_factor_per_cm3": {"300 K": 7e+19, "600 K": 3e+20, "900 K": 1e+21}, "seebeck_coefficient_at_that_power_factor_microvolt_per_K": {"300 K": -133, "600 K": -128, "900 K": -107}, "gap_of_these_bands_eV": 1.24}, "ground_state": {"method": "r²SCAN+rVV10", "program": "dft", "energy_above_hull_meV_per_atom": 0, "magnetic_order": "none"}, "notes_on_the_results": {"notes": ["The bands are r²SCAN's, corrected by a fit to HSE06's own levels at 36 k-points. Near the edges the fit misses a point that is left out of it by about 4 meV, on average.", "The bands have a gap of 1.24 eV, against a gap of 0.93 eV in r²SCAN with spin–orbit coupling.", "Within 0.3 eV of their bottom, the conduction bands have minima at a point near k = (0.99, 0.45, −0.5) (2 valleys), at a point near k = (0.52, 0, 0.21) (2 valleys, 0.17 eV higher), at a point near k = (0.01, 0.34, −0.5) (2 valleys, 0.28 eV higher) and at the zone-boundary point k = (1, 0, −0.5) (one valley, 0.29 eV higher). Here k is in the reciprocal axes of the conventional cell. Valleys with a barrier of under 15 meV between them count as one. Where two bands cross, the interpolation can make the crossing look like a valley.", "The sums count the calculated bands' states within 1.2 eV of the band edges, with BoltzTraP2's limit on the Fermi function's argument (fd._FD_XMAX) set to 60. For the second set, our script finds the mean squared velocity at each energy in bins of 0.005 meV, on up to eight randomly shifted k-meshes.", "BoltzTraP2 interpolated the bands from 1,170 k-points that symmetry leaves distinct, and misses further points near the edges by about 1 meV. The crystal's lattice planes lie up to 9.3 Å apart, so each k-point near a band edge was put on a line of 12 across the zone, at right angles to those planes. As a check, the sums were repeated with lines of half as many, and with a Fourier series that is smoother from one line to the next, each time with other random shifts. That changes the given tables of Seebeck coefficients and conductivities by 2% or less, with a coefficient's size taken as at least 86 μV/K and at most 500.", "The undoped values hang on the gap, and the coefficient above all on the assumption that electrons and holes have the same relaxation time. At 600 and 900 K they hold only for a perfect crystal, since a real one's defects can outnumber so few carriers. At 300 K so few carriers cross the gap that they aren't given.", "The highest power factor is sought among the dopings of 10¹⁷ to 10²¹ per cm³ that give the coefficient the carriers' own sign, and leave the Fermi level within 0.5 eV of the gap. At 900 K it is still rising at one of those limits.", "The remaining notes are on the crystal's structure and ground state.", "At its size, the gap in r²SCAN+rVV10 is typically 20 to 40% too narrow, by our tests, and can be under half the real one."]}, "run_times": {"this_property": ["r²SCAN single point, 2 runs (12 atoms): 7 s (36 k-points) and 13 s (144 k-points) on 4 vCPUs (AMD EPYC).", "r²SCAN single point with band energies (12 atoms, 36 k-points, bands at 90 k-points): 5 s on 16 vCPUs (AMD EPYC).", "r²SCAN single point with band energies, 2 runs (12 atoms, 36 k-points): 13 s (bands at 32 k-points) and 16 s (bands at 45 k-points) on 4 vCPUs (AMD EPYC).", "r²SCAN+SOC single point with band energies, 9 runs (12 atoms, 36 k-points): from 6 s (bands at 10 k-points) to 44 s (bands at 105 k-points) on 16 vCPUs, summing to 3.6 min.", "Gaussian-process model of a hybrid's correction to the bands, 3 runs: 1 s each on 4 vCPUs (AMD EPYC), summing to 3 s.", "HSE06+SOC single point with band energies, 2 runs (12 atoms, 15 k-points, light settings): 43 s (bands at 12 k-points) and 63 s (bands at 18 k-points) on 16 vCPUs (AMD EPYC).", "r²SCAN+SOC single point with band energies, 7 runs (12 atoms, 36 k-points): from 67 s to 1.8 min (both of those: bands at 99 k-points) on 16 vCPUs (Intel Xeon), summing to 11 min.", "BoltzTraP2, band interpolation and Boltzmann transport, 3 runs (12 atoms, 9 bands): from 15 s (1,170 irreducible k-points) to 18 s (987 irreducible k-points) on 4 vCPUs (Intel Xeon), summing to 50 s.", "BoltzTraP2, band interpolation and search for valleys (12 atoms, 9 bands, 482 irreducible k-points): 4 s on 4 vCPUs (Intel Xeon).", "Together these used 4.4 vCPU-hours."]}}